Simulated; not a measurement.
{"formula": "IrPt2Zn6", "space_group": "C2/m", "property": "plasma frequency and Fermi velocity", "method": {"name": "r²SCAN", "program": "The DFT code and BoltzTraP2 26.3.1", "known_error": "In our tests on 28 metals, its plasma frequencies missed the measured ones by 13% in the median and were mostly too high, most of all in the magnets Fe and FeSn, at 1.7 and 2.6 times the measured."}, "notes": ["BoltzTraP2 interpolated the bands from 1214 irreducible k-points. The sums over the Fermi surface are at 300 K, without spin–orbit coupling. The plasma frequency is Drude's, unscreened. All electrons are taken to have one mean free path λ, which isn't calculated. Correlations that make electrons heavier are left out."], "structure": {"cell": {"a": 8.055, "b": 3.959, "c": 8.089, "beta": 101.63}, "sites": [["Ir", "2a", 0, 0, 0], ["Pt", "4i", 0.3221, 0, 0.7638], ["Zn", "4i", 0.0032, 0, 0.3231], ["Zn", "4i", 0.3327, 0, 0.4383], ["Zn", "4i", 0.335, 0, 0.1]], "relaxed_in": "r²SCAN", "starting_structure": "a calculated one from the Alexandria database"}, "values": {"plasma_frequency_eV": 5.97, "rms_fermi_velocity_1e5_m_per_s": 9.13, "resistivity_times_mean_free_path_1e-16_ohm_m2": 12.8, "lowest_plasma_frequency_eV": 4.89, "highest_plasma_frequency_eV": 7.15, "resistivity_times_mean_free_path_along_best_axis_1e-16_ohm_m2": 9.14, "resistivity_times_mean_free_path_along_worst_axis_1e-16_ohm_m2": 18.2}, "ground_state": {"method": "r²SCAN", "program": "dft", "energy_above_hull_meV_per_atom": 76, "magnetic_order": "none"}, "notes_on_the_results": {"notes": ["The plasma frequency is 7.15 eV at 13° from a, 5.66 along b and 4.89 at 13° from the normal to the ab plane, with a root mean square of 5.97. On their own k-mesh, these sums have 0.23 states per eV and atom at the Fermi level.", "The resistivity times λ is 9.14 × 10⁻¹⁶ Ω m² at 13° from a, 14.4 along b and 18.2 at 13° from the normal to the ab plane, with a harmonic mean of 12.8."]}, "run_times": {"this_property": ["r²SCAN single point with band energies, 5 runs (9 atoms, 384 k-points): from 18 s (bands at 164 k-points) to 31 s (bands at 1,214 k-points) on 16 vCPUs (Intel Xeon), summing to 2.0 min.", "BoltzTraP2, band interpolation and Boltzmann transport, 3 runs (9 atoms, 5 bands): from 10 s (431 irreducible k-points) to 19 s (1,214 irreducible k-points) on 4 vCPUs (AMD EPYC), summing to 40 s.", "Together these used 35 vCPU-minutes."]}}